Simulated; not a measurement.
{"formula": "AgCu2O2(SO4)2", "space_group": "C2/m", "property": "magnetic moments under pressure", "method": {"name": "r²SCAN, from cells of slightly less and more volume with the shape and atoms relaxed, at 0 K", "program": "dft", "known_error": "In our tests of r²SCAN on three strongly magnetic metals, the net moment's fall with pressure was within 12% of the measured one in two of them, but three times too small in YFe₂, and in 29 crystals whose d ln m/d ln V was 1 or more, another meta-GGA found no magnetic order in half, and typically differed by a factor of two in the rest."}, "notes": ["The remaining notes are on the crystal's structure and ground state.", "r²SCAN binds monovalent Cu in oxides too weakly against divalent Cu and the metal, by about 0.1 eV for each Cu atom in our test against measurement. So it makes Cu₂O unstable against CuO and Cu, though the real one is stable.", "Without a U, r²SCAN can turn an insulating oxide or halide with moments into a metal.", "r²SCAN can give a metal moments that are too large, or that the real one lacks, and can choose the wrong order."], "caution": "Some of these results are doubtful; see the notes after them.", "values": {"log_moment_slope_with_log_volume": null, "hydrostatic_bulk_modulus_GPa": 32.1}, "structure": {"cell": {"a": 8.705, "b": 5.9, "c": 7.951, "beta": 119.39}, "sites": [["Ag", "2a", 0, 0, 0], ["Cu", "4f", 0.25, 0.25, 0.5], ["S", "4i", 0.4255, 0, 0.208], ["O", "4i", 0.1628, 0, 0.545], ["O", "4i", 0.306, 0, 0.0026], ["O", "4i", 0.3355, 0, 0.3222], ["O", "8j", 0.0421, 0.2905, 0.2568]], "relaxed_in": "r²SCAN", "starting_structure": "a calculated one from the Materials Project"}, "ground_state": {"method": "r²SCAN", "program": "dft", "energy_above_hull_meV_per_atom": 147, "magnetic_order": "ferromagnetic", "kind_of_order_is_decided_in_this_method": false}, "notes_on_the_results": {"notes": ["With 2% less and more volume (steps of 0.02 in ln V), and the shape and atoms relaxed, in the same magnetic order, the pressure changes by +0.74 and −0.54 GPa, which is a bulk modulus of 32.1 GPa. Each 1% of volume changes a by 0.48%, b by 0.41% and c by 0.45%, and the angles too.", "The integral of the spin density's size, which is 0.08 μB per atom, changes by +1.17% when squeezed and by −0.14% when stretched. Those make no single slope, as where the spin state changes. The squeezed side alone gives a d ln m/d ln V of −0.58 and the stretched side −0.07, and neither counts as a result.", "Its elastic constants give a hydrostatic bulk modulus of 33.9 GPa instead, so the modulus and any slopes are rough.", "The remaining notes are on the crystal's structure and ground state.", "The magnetic order is undecided, since the lowest states are too close to rank with confidence."]}, "run_times": {"this_property": ["r²SCAN relaxation in a fixed cell, 9 runs (15 atoms, 245 k-points, spin-polarised): from 20 s to 40 s (both of those: 5 steps) on 16 vCPUs (AMD EPYC), summing to 4.7 min."]}}